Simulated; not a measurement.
{"formula": "Ca2TiPd3Sb4", "space_group": "P-4m2", "property": "magnetic ground state among collinear orders", "method": {"name": "r²SCAN", "program": "dft", "known_error": "On metals with no moment on V to Ni or in an f shell in our tests, it told rightly whether a magnet has a net moment or is an antiferromagnet in 4 of 7, gave moments to 7 of 18 that have no magnetic order, and made weak magnets' moments several times too large. Its competing phases and elements may have used any of our builds. Put on one zero, their energies agreed within 0.13 meV per atom in nine of ten, but about one magnetic run in fifty ended in another state."}, "notes": ["The moments are spins alone, and a site's is that within a sphere whose radius is about 0.4 of its atom's shortest bond.", "The values with spin–orbit coupling rest on a further run, with no atom moved and the spins started along c. All the others leave it out.", "r²SCAN can give a metal moments that are too large, or that the real one lacks, and can choose the wrong order."], "caution": "Some of these results are doubtful; see the notes after them.", "structure": {"cell": {"a": 4.444, "c": 11.601}, "sites": [["Ca", "2g", 0, 0.5, 0.2549], ["Ti", "1a", 0, 0, 0], ["Pd", "1b", 0.5, 0.5, 0], ["Pd", "2g", 0, 0.5, 0.6369], ["Sb", "1c", 0.5, 0.5, 0.5], ["Sb", "1d", 0, 0, 0.5], ["Sb", "2g", 0, 0.5, 0.863]], "relaxed_in": "r²SCAN", "starting_structure": "a calculated one from the Alexandria database"}, "values": {"magnetic_order": "antiferromagnetic", "kind_of_order_is_decided_in_this_method": false, "net_moment_μB_per_formula_unit": 0.0, "site_moments_μB": {"Ti": [0.53, -0.53]}, "with_spin_orbit": {"sizes_of_spin_moments_μB": {"Ti": 0.59}}, "without_it_on_the_same_k_points": {"sizes_of_spin_moments_μB": {"Ti": 0.58}}, "list_of_orders": [{"order": "the ground state's order (spins opposed in none of the Ti–Ti pairs at 4.44 Å and all at 11.60 Å)", "energy_meV_per_magnetic_atom": -3.3}, {"order": "parallel spins", "energy_meV_per_magnetic_atom": 0}, {"order": "spins opposed in 1/4 of the Ti–Ti pairs at 4.44 Å and all at 11.60 Å", "energy_meV_per_magnetic_atom": 10.9}, {"order": "no moments", "energy_meV_per_magnetic_atom": 35}]}, "ground_state": {"method": "r²SCAN", "program": "dft", "energy_above_hull_meV_per_atom": 69}, "notes_on_the_results": {"notes": ["By their coarse meshes of k-points, the list's energies can be several meV off.", "The magnetic order is undecided, since the lowest states are too close to rank with confidence. One of them has a net moment of 0.5 μB per formula unit, and the values are for another. Spins are parallel out to 9.94 Å, and opposed in all of the Ti–Ti pairs at 11.60 Å and in all at 12.42 Å. The spins form alternating (001) layers, 11.6 Å apart.", "This is the lowest state found from eight collinear starts. The list's distances and energies, per Ti, are from rougher runs with fewer k-points, on the structure relaxed from parallel spins. With the full k-points, and relaxed only where that promised a gain, this state lies 2.7 meV per Ti below parallel spins. Relaxing this order promised next to no gain, so its structure is the one to which the parallel start relaxed."]}}